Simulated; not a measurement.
{"step": "AlH(CH3)2Cl* → Al(CH3)2Cl* + H*", "face": "Al₃Sc(111)", "about": "Part of a network of reactions for the thermal atomic layer deposition of Al3Sc on itself. The slab was cut from the crystal at rev-vdW-DF2's lattice (a = 4.094 Å), and is 7.3 Å thick, with its lowest 50% of atoms held and Al and Sc outermost. In rev-vdW-DF2 it had the lowest surface energy of 9 endings of 5 low-index faces that aren't polar, each in its smallest cell, at chemical potentials midway between those of the film's equilibria with its two neighbouring solids. In rev-vdW-DF2's tests of this slab with Cl, CO and an adatom, a finer k-mesh than the energies' moved an energy of adsorption by up to 0.03 eV (2.3%), a wider cell (where the site was the same) by 0.04 eV (2.8%), and more held layers by 0.11 eV (7.6%), where the percentages are of those energies' mean size.", "method": "Plane-wave PAW DFT in our DFT code. rev-vdW-DF2 made the structures and vibrations, from starts that learned potentials proposed, and r²SCAN+rVV10, optB88-vdW and RPBE are single points on those structures. optB88-vdW is close kin to rev-vdW-DF2, so their agreement shows little, and RPBE has no dispersion, so it binds large fragments too weakly. A star marks what is adsorbed. Each fragment is alone in its cell on a clean face, where a film that grows is crowded and rough. Energies are electronic, with no zero-point energy unless they say so. The slab is Al48Sc16, with its lowest 32 atoms held, in a cell of 1.16 nm² by 25 Å, with a dipole correction. Its k-mesh is 2×2 shifted for structures and 3×3 shifted for energies, which are extrapolated from a Gaussian smearing of 0.2 eV. Each energy had a search for lower electronic states. rev-vdW-DF2's also tested for a magnet, and the other methods have spin only where it found one. Wavenumbers are with the slab held still, so by the reduced mass the stretch of a bond to one of its atoms is too low, by up to about half where that atom is much the lighter. Reactants and products are each at their lowest found, and apart, from runs that aren't among those timed here. For a metal complex that any cycle doses, a whole silane, H2, O2, O3 and N2O, that is only among the forms in which it lands from the gas. Atoms count as bonded within 1.22 times the sum of their covalent radii plus 0.1 Å, and hollows of different stacking aren't told apart.", "search": "The learned potential PET-MAD began 18 scans and 40 guesses with the bonds half made, and refined the lowest, which it also tried at 24 other places. Another learned potential climbed from 32 copies of the lowest tops. DFT tried 3 of the lowest paths, and a lower one may exist. Moves between sites and conformers are taken to be faster than the step. One calculator jumped between all these structures, which is the likely cause of any warning on its trajectory's energy.", "known_errors": ["Against 15 barriers of small molecules on Ru, Rh, Ir and NiAl, derived from measurements (three are those of functionals that match molecular beams, one of them RPBE), the mean absolute error was 0.41 eV (46% of the mean size) in rev-vdW-DF2, 0.50 (55%) in r²SCAN+rVV10, 0.35 (39%) in optB88-vdW and 0.16 (18%) in RPBE. On average rev-vdW-DF2 put the 7 from the gas 0.56 eV (77%) too low, the 5 splittings on the surface 0.29 eV (31%) too low and the 3 recombinations 0.28 eV (22%) too high. In rev-vdW-DF2, 29 differences between them of over 0.2 eV (0.87 on average) were 58% off, and 86% had the right sign. So rev-vdW-DF2 missed our pass mark (0.2 eV and 25%, with differences under 50% off and 85% right in sign). RPBE met it. Trends between faces are barely tested. No measured case had a halogen, a precursor or a large ligand, or was on Mo or a silicide.", "In all 26 whole reactions that were checked against tabulated enthalpies (of metal halides, carbonyls and RuO₄), all four methods put the way from the gaseous precursor to the film too far uphill, by a mean 1.6 to 1.9 eV a molecule (47% to 57% of the mean size). Their spread doesn't show this error, and how it's shared among the steps is unknown.", "A random 162 steps were searched again on PET-MAD alone, about three times as hard and from another seed. In rev-vdW-DF2 its top was over 0.1 eV lower (about 14% of a typical barrier) in 24, and that much higher in 11. Only 10 of the lower ones were converged saddles that lead to the products, and those were at most 0.5 eV lower.", "As a test of the program alone, VASP made r²SCAN+rVV10 single points on the same structures for 1099 steps of smaller fragments without spin. Its barriers differed from our DFT code's by a mean 0.004 eV (0.6% of their mean size), and by at most 0.03."], "outcome": "The top is a saddle that was converged on DFT's forces, with a negative curvature along its mode. DFT relaxations from its two sides gave the structures before and after it. Those could stop at 0.05 eV/Å, so either may be a shelf and no true minimum.", "top_above_the_reactants_eV": {"rev-vdW-DF2": 0.1, "r²SCAN+rVV10": 0.09, "optB88-vdW": 0.12, "RPBE": 0.09, "range": "0.03 eV, of values near zero (0.03 eV without RPBE)"}, "reaction_energy_eV": {"rev-vdW-DF2": -0.24, "r²SCAN+rVV10": -0.27, "optB88-vdW": -0.2, "RPBE": -0.25, "range": "0.07 eV, 29% of their mean size (0.07 eV without RPBE)", "signs": "agree"}, "rates": {"about": "By transition-state theory, at kT/h over the highest in free energy of the top and the two sides, with no tunnelling, diffusion or count of equivalent paths. Where two fragments meet, a constant is per site, and is to be multiplied by both coverages. The adsorbate's atoms vibrate harmonically on a rigid slab, with imaginary modes and those under 50 cm⁻¹ raised to that, which understates the entropy of what is loosely bound.", "°C": [200, 300, 400], "forward": {"rev-vdW-DF2_zero_point_change_to_the_top_eV": -0.02, "rev-vdW-DF2_prefactor_over_the_top_at_300_°C_per_s": "2.0e+12", "log10_rate_constant_per_s": {"rev-vdW-DF2": [11.5, 11.6, 11.8], "r²SCAN+rVV10": [11.5, 11.7, 11.8], "optB88-vdW": [11.2, 11.4, 11.6], "RPBE": [11.5, 11.7, 11.8], "range": [0.3, 0.3, 0.2], "range_without_RPBE": [0.3, 0.3, 0.2]}}, "backward": {"rev-vdW-DF2_zero_point_change_to_the_top_eV": -0.01, "rev-vdW-DF2_prefactor_over_the_top_at_300_°C_per_s": "3.0e+12", "log10_rate_constant_per_s": {"rev-vdW-DF2": [9.0, 9.6, 10.1], "r²SCAN+rVV10": [8.7, 9.4, 9.8], "optB88-vdW": [9.1, 9.7, 10.1], "RPBE": [8.9, 9.5, 10.0], "range": [0.4, 0.3, 0.3], "range_without_RPBE": [0.4, 0.3, 0.3]}}}, "in_rev-vdW-DF2": {"apart": {"AlH(CH3)2Cl*": "Al to 1 Sc; Cl to 1 Sc; H to 1 Al and 1 Sc", "Al(CH3)2Cl*": "Al to 2 Al and 1 Sc; Cl to 1 Sc", "H*": "H to 2 Al and 1 Sc"}, "along_the_path": {"before": {"eV_against_the_top_on_the_structures_mesh": -0.08, "parting_Al1–H11_Å": 1.84, "bonded": "Al to 1 Sc; Cl to 1 Sc; H to 1 Al and 1 Sc"}, "top": {"eV_against_the_top_on_the_structures_mesh": 0.0, "parting_Al1–H11_Å": 2.2, "bonded": "Al to 1 Al and 1 Sc; Cl to 1 Sc; H to 2 Al and 1 Sc"}, "after": {"eV_against_the_top_on_the_structures_mesh": -0.22, "parting_Al1–H11_Å": 3.44, "bonded": "Al to 1 Al and 1 Sc; Cl to 1 Sc; H to 2 Al and 1 Sc"}}, "at_the_top": {"bonds_to_the_slab_Å": {"Al1–Al(s)": [2.96], "Al1–Sc(s)": [3.35], "Cl10–Sc(s)": [2.6], "H11–Al(s)": [1.87, 1.96], "H11–Sc(s)": [2.03]}, "own_bonds_Å": {"Al1–C2": 1.97, "Al1–C6": 1.97, "Al1–Cl10": 2.27}, "bader_charge_e": -1.1, "bader_charges_e": {"Al1": 2.14, "C2": -0.71, "C6": -0.71, "Cl10": -0.82}, "work_function_eV": {"clean": 4.43, "with_it": 4.52}, "d_band_centre_of_the_bonded_atoms_when_clean_eV": 1.95, "largest_move_of_a_slab_atom_Å": 0.22, "wavenumbers_cm-1": "38i 43 54 91 110 115 125 128 138 163 201 327 503 555 581 612 663 675 705 879 1108 1166 1175 1386 1390 1393 1398 2919 2920 2990 2991 3003 3010", "structure_Å": "Al1 0.00 0.00 2.72; C2 -1.16 1.41 3.45; H3 -2.18 1.40 3.04; H4 -1.23 1.25 4.54; H5 -0.74 2.42 3.28; C6 1.79 -0.37 3.45; H7 2.45 0.51 3.37; H8 2.30 -1.22 2.97; H9 1.69 -0.61 4.52; Cl10 -1.20 -1.92 2.61; H11 0.70 -0.87 0.82; Sc(s) -0.94 -1.75 0.02; Al(s) 0.44 0.84 -0.09; Al(s) 1.98 -1.86 -0.11"}}, "notes": ["Al(CH3)2Cl* is taken as it lands from the gas, with no full bond from its Al to the slab. A form with one may be much lower, and may be the one in which it lands on another face."], "run_times": ["a search for a fragment's poses with the learned potential PET-MAD (75 atoms): 581 s on 16 vCPUs (AMD EPYC).", "a search for a step's saddles with the learned potential PET-MAD (75 atoms): 951 s on 16 vCPUs (AMD EPYC).", "rev-vdW-DF2 search for a saddle and its ends in our DFT code, with the learned potential PET-MAD choosing the steps, 2 runs (75 atoms): 112 to 620 s each on 16 vCPUs (AMD EPYC).", "rev-vdW-DF2 relaxation of a slab in our DFT code (64 atoms): 17 s on 16 vCPUs (AMD EPYC).", "rev-vdW-DF2 single point on a slab in our DFT code, with a search for lower electronic states, 3 runs (64 to 75 atoms): 14 to 167 s each on 16 vCPUs (AMD EPYC).", "r²SCAN+rVV10 single point on a slab in our DFT code, with a search for lower electronic states, 2 runs (64 to 75 atoms): 59 to 69 s each on 16 vCPUs (AMD EPYC).", "optB88-vdW single point on a slab in our DFT code, with a search for lower electronic states, 2 runs (64 to 75 atoms): 23 to 24 s each on 16 vCPUs (AMD EPYC).", "RPBE single point on a slab in our DFT code, with a search for lower electronic states, 2 runs (64 to 75 atoms): 12 to 48 s each on 16 vCPUs (AMD EPYC).", "searches for saddles and their ends with a learned potential, and not DFT (75 atoms): 24 s on one shared H100.", "rev-vdW-DF2 force constants of an adsorbate by finite differences in our DFT code, 2 runs (75 atoms): 418 to 451 s each on 16 vCPUs (AMD EPYC)."]}